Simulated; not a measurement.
{"formula": "Ca2InIrO6", "space_group": "P2_1/c", "property": "infrared spectrum", "method": {"name": "PBEsol+U (U = 2.5 eV on Ir), from the harmonic vibrations at Γ and the Born charges", "program": "dft", "known_error": "In our tests of r²SCAN on 200 measured infrared and Raman lines of 41 crystals, half of the frequencies were within 1.6% and nine in ten within 7%, soft ones worst, but no intensity was compared with a measurement; none of those tests was on a magnet or was in PBEsol+U."}, "notes": ["By symmetry, the optical modes are 12Ag + 12Bg, seen in Raman spectra alone; and 17Au + 16Bu, seen in infrared spectra alone.", "Only a few kinds of bond are examined in naming a mode's motion, so it may also stretch others.", "The magnetic order has less symmetry than the atoms, and the modes are averaged over its domains, so any splitting that it causes is left out.", "The lines are at their harmonic, transverse frequencies. Stability away from Γ wasn't calculated. Intensities are areas, averaged over directions and for a mole of the formula as it's written. A relative one has the largest as 100, and is null where symmetry forbids the line. Brackets give the direction of the field that is absorbed. Only the main shares of the kinetic energy are given.", "The values leave out spin–orbit coupling.", "The remaining notes are on the crystal's structure and ground state.", "The magnetic orders were compared without spin–orbit coupling, which is strong on Ir, and can change which is lowest.", "r²SCAN can choose the wrong magnetic order, or give one to a crystal that really has none."], "caution": "Some of these results are doubtful; see the notes after them.", "structure": {"cell": {"a": 5.457, "b": 5.712, "c": 9.507, "beta": 124.29}, "sites": [["Ca", "4e", 0.2641, 0.0592, 0.7499], ["In", "2a", 0, 0, 0], ["Ir", "2d", 0.5, 0, 0.5], ["O", "4e", 0.1519, 0.0471, 0.2603], ["O", "4e", 0.2625, 0.6846, 0.0497], ["O", "4e", 0.3773, 0.2098, 0.0622]], "relaxed_in": "r²SCAN", "starting_structure": "a calculated one from the Alexandria database"}, "values": {"infrared_active_lines": 33, "strongest_line_cm-1": 608, "its_intensity_km_per_mol": 1214, "total_intensity_km_per_mol": 9445, "highest_polar_longitudinal_frequency_cm-1": 682, "lines": [{"frequency_cm-1": 89, "symmetry": "Au (∥ b)", "relative_intensity": 0, "raman_active": false, "kinetic_energy": "Ir 48%, O 22%, In 16%"}, {"frequency_cm-1": 97, "symmetry": "Bu (⊥ b)", "relative_intensity": 4, "raman_active": false, "kinetic_energy": "Ir 47%, In 30%, O 21%"}, {"frequency_cm-1": 111, "symmetry": "Au (∥ b)", "relative_intensity": 0, "raman_active": false, "kinetic_energy": "In 51%, Ir 28%"}, {"frequency_cm-1": 136, "symmetry": "Bu (⊥ b)", "relative_intensity": 5, "raman_active": false, "kinetic_energy": "In 48%, Ca 28%"}, {"frequency_cm-1": 136, "symmetry": "Au (∥ b)", "relative_intensity": 1, "raman_active": false, "kinetic_energy": "In 49%, Ir 24%, Ca 19%"}, {"frequency_cm-1": 144, "symmetry": "Ag", "relative_intensity": null, "raman_active": true, "kinetic_energy": "Ca 68%, O 32%"}, {"frequency_cm-1": 147, "symmetry": "Bg", "relative_intensity": null, "raman_active": true, "kinetic_energy": "O 70%, Ca 30%"}, {"frequency_cm-1": 151, "symmetry": "Ag", "relative_intensity": null, "raman_active": true, "kinetic_energy": "O 74%, Ca 26%"}, {"frequency_cm-1": 157, "symmetry": "Au (∥ b)", "relative_intensity": 0, "raman_active": false, "kinetic_energy": "Ca 74%"}, {"frequency_cm-1": 160, "symmetry": "Bu (⊥ b)", "relative_intensity": 19, "raman_active": false, "kinetic_energy": "Ca 54%, Ir 17%"}, {"frequency_cm-1": 172, "symmetry": "Bg", "relative_intensity": null, "raman_active": true, "kinetic_energy": "Ca 71%, O 29%"}, {"frequency_cm-1": 176, "symmetry": "Au (∥ b)", "relative_intensity": 7, "raman_active": false, "kinetic_energy": "In 48%, Ir 31%, O 19%"}, {"frequency_cm-1": 185, "symmetry": "Ag", "relative_intensity": null, "raman_active": true, "kinetic_energy": "Ca 85%, O 15%"}, {"frequency_cm-1": 186, "symmetry": "Bu (⊥ b)", "relative_intensity": 7, "raman_active": false, "kinetic_energy": "Ca 40%, In 29%, Ir 23%"}, {"frequency_cm-1": 195, "symmetry": "Bu (⊥ b)", "relative_intensity": 43, "raman_active": false, "kinetic_energy": "In 51%, O 23%"}, {"frequency_cm-1": 202, "symmetry": "Au (∥ b)", "relative_intensity": 0, "raman_active": false, "kinetic_energy": "In 44%, Ca 40%"}, {"frequency_cm-1": 203, "symmetry": "Bu (⊥ b)", "relative_intensity": 27, "raman_active": false, "kinetic_energy": "In 40%, Ca 35%"}, {"frequency_cm-1": 206, "symmetry": "Bg", "relative_intensity": null, "raman_active": true, "kinetic_energy": "Ca 58%, O 42%"}, {"frequency_cm-1": 213, "symmetry": "Au (∥ b)", "relative_intensity": 13, "raman_active": false, "kinetic_energy": "Ir 35%, Ca 30%, In 26%"}, {"frequency_cm-1": 221, "symmetry": "Bg", "relative_intensity": null, "raman_active": true, "kinetic_energy": "Ca 56%, O 44%"}, {"frequency_cm-1": 226, "symmetry": "Au (∥ b)", "relative_intensity": 8, "raman_active": false, "kinetic_energy": "O 71%, Ca 19%"}, {"frequency_cm-1": 249, "symmetry": "Ag", "relative_intensity": null, "raman_active": true, "kinetic_energy": "Ca 62%, O 38%"}, {"frequency_cm-1": 253, "symmetry": "Ag", "relative_intensity": null, "raman_active": true, "kinetic_energy": "O 61%, Ca 39%"}, {"frequency_cm-1": 256, "symmetry": "Bu (⊥ b)", "relative_intensity": 5, "raman_active": false, "kinetic_energy": "O 43%, Ca 31%, Ir 15%"}, {"frequency_cm-1": 265, "symmetry": "Bg", "relative_intensity": null, "raman_active": true, "kinetic_energy": "O 52%, Ca 48%"}, {"frequency_cm-1": 269, "symmetry": "Bu (⊥ b)", "relative_intensity": 14, "raman_active": false, "kinetic_energy": "O 64%, Ir 19%"}, {"frequency_cm-1": 281, "symmetry": "Au (∥ b)", "relative_intensity": 0, "raman_active": false, "kinetic_energy": "Ca 54%, In 17%, Ir 16%"}, {"frequency_cm-1": 285, "symmetry": "Au (∥ b)", "relative_intensity": 10, "raman_active": false, "kinetic_energy": "O 88%"}, {"frequency_cm-1": 289, "symmetry": "Ag", "relative_intensity": null, "raman_active": true, "kinetic_energy": "O 96%"}, {"frequency_cm-1": 304, "symmetry": "Bu (⊥ b)", "relative_intensity": 3, "raman_active": false, "kinetic_energy": "Ca 38%, O 28%, Ir 23%"}, {"frequency_cm-1": 309, "symmetry": "Bg", "relative_intensity": null, "raman_active": true, "kinetic_energy": "O 87%"}, {"frequency_cm-1": 355, "symmetry": "Au (∥ b)", "relative_intensity": 59, "raman_active": false, "kinetic_energy": "O 79%"}, {"frequency_cm-1": 355, "symmetry": "Bg", "relative_intensity": null, "raman_active": true, "kinetic_energy": "O 87%"}, {"frequency_cm-1": 360, "symmetry": "Ag", "relative_intensity": null, "raman_active": true, "kinetic_energy": "O 89%"}, {"frequency_cm-1": 363, "symmetry": "Bu (⊥ b)", "relative_intensity": 22, "raman_active": false, "kinetic_energy": "O 86%"}, {"frequency_cm-1": 382, "symmetry": "Au (∥ b)", "relative_intensity": 4, "raman_active": false, "kinetic_energy": "O 89%"}, {"frequency_cm-1": 397, "symmetry": "Bu (⊥ b)", "relative_intensity": 37, "raman_active": false, "kinetic_energy": "O 85%"}, {"frequency_cm-1": 402, "symmetry": "Ag", "relative_intensity": null, "raman_active": true, "kinetic_energy": "O 98%"}, {"frequency_cm-1": 412, "symmetry": "Ag", "relative_intensity": null, "raman_active": true, "kinetic_energy": "O 97%"}, {"frequency_cm-1": 418, "symmetry": "Au (∥ b)", "relative_intensity": 2, "raman_active": false, "kinetic_energy": "O 92%"}, {"frequency_cm-1": 419, "symmetry": "Bu (⊥ b)", "relative_intensity": 85, "raman_active": false, "kinetic_energy": "O 85%"}, {"frequency_cm-1": 419, "symmetry": "Bg", "relative_intensity": null, "raman_active": true, "kinetic_energy": "O 93%"}, {"frequency_cm-1": 431, "symmetry": "Bg", "relative_intensity": null, "raman_active": true, "kinetic_energy": "O 99%"}, {"frequency_cm-1": 433, "symmetry": "Bu (⊥ b)", "relative_intensity": 1, "raman_active": false, "kinetic_energy": "O 98%"}, {"frequency_cm-1": 443, "symmetry": "Au (∥ b)", "relative_intensity": 36, "raman_active": false, "kinetic_energy": "O 87%"}, {"frequency_cm-1": 533, "symmetry": "Ag", "relative_intensity": null, "raman_active": true, "kinetic_energy": "O 100%", "motion": "stretches Ir–O"}, {"frequency_cm-1": 551, "symmetry": "Bu (⊥ b)", "relative_intensity": 44, "raman_active": false, "kinetic_energy": "O 94%", "motion": "stretches Ir–O"}, {"frequency_cm-1": 553, "symmetry": "Bg", "relative_intensity": null, "raman_active": true, "kinetic_energy": "O 99%", "motion": "stretches Ir–O"}, {"frequency_cm-1": 555, "symmetry": "Au (∥ b)", "relative_intensity": 85, "raman_active": false, "kinetic_energy": "O 93%", "motion": "stretches Ir–O"}, {"frequency_cm-1": 572, "symmetry": "Bu (⊥ b)", "relative_intensity": 80, "raman_active": false, "kinetic_energy": "O 94%", "motion": "stretches Ir–O"}, {"frequency_cm-1": 580, "symmetry": "Ag", "relative_intensity": null, "raman_active": true, "kinetic_energy": "O 100%", "motion": "stretches Ir–O"}, {"frequency_cm-1": 582, "symmetry": "Au (∥ b)", "relative_intensity": 33, "raman_active": false, "kinetic_energy": "O 92%", "motion": "stretches Ir–O"}, {"frequency_cm-1": 606, "symmetry": "Au (∥ b)", "relative_intensity": 20, "raman_active": false, "kinetic_energy": "O 92%", "motion": "stretches Ir–O"}, {"frequency_cm-1": 608, "symmetry": "Bu (⊥ b)", "relative_intensity": 100, "raman_active": false, "kinetic_energy": "O 93%", "motion": "stretches Ir–O"}, {"frequency_cm-1": 640, "symmetry": "Bg", "relative_intensity": null, "raman_active": true, "kinetic_energy": "O 99%", "motion": "stretches Ir–O"}, {"frequency_cm-1": 691, "symmetry": "Bg", "relative_intensity": null, "raman_active": true, "kinetic_energy": "O 100%", "motion": "stretches Ir–O"}, {"frequency_cm-1": 711, "symmetry": "Ag", "relative_intensity": null, "raman_active": true, "kinetic_energy": "O 100%", "motion": "stretches Ir–O"}]}, "ground_state": {"method": "r²SCAN", "program": "dft", "energy_above_hull_meV_per_atom": 36, "magnetic_order": "antiferromagnetic"}, "notes_on_the_results": {"notes": ["In r²SCAN the gap is under 0.3 eV, so the crystal was relaxed again in PBEsol+U, with a U of 2.5 eV on Ir. These results are for that crystal, and the structure that is given is the one from which it began. The new cell is 0.8% smaller, and its gap on the k-mesh is 0.33 eV.", "The second strongest line, at 419 cm⁻¹, is 85% as strong as the strongest, so a small error could make them change places.", "The Born charges, as means over directions and each element's atoms, are 2.45 for Ca, 4.28 for In, 5.08 for Ir and −2.38 for O. A line's dipole needn't follow from the mean Born charges, since their principal values run from 4.20 to 6.16 for Ir and from −4.33 to −1.20 for O.", "The remaining notes are on the crystal's structure and ground state.", "The ground state's band edges weren't searched for again with spin–orbit coupling, so its gap with that may be too wide.", "Without a U, the gap in r²SCAN of a compound with moments on an open d shell can be several times too narrow.", "By the formula's charges, its Ir has four 5d electrons, and in an octahedron spin–orbit coupling usually leaves such an ion with no moment (J = 0). So the real crystal may well have no moments on Ir, and no order of them. In our tests K₂OsBr₆ and Ba₂YIrO₆ kept their moments even with the coupling, though both are really non-magnetic (Warzanowski et al., doi:10.1103/PhysRevB.108.125120, 2023; and Hammerath et al., arXiv:1707.06027, 2017)."]}, "run_times": {"this_property": ["PBEsol+U single point, 8 runs (40 atoms, spin-polarised): from 11 s (3×3×3 k-mesh) to 95 s (128 k-points) on 16 vCPUs, summing to 5.0 min.", "PBEsol+U search for the lowest filling of the orbitals (40 atoms, 8 k-points, spin-polarised, light settings): 4.0 min on 4 vCPUs (Intel Xeon).", "PBEsol+U relaxation (40 atoms, 36 k-points, spin-polarised, 7 steps): 97 s on 16 vCPUs (Intel Xeon).", "PBEsol+U single point with band energies, 2 runs (40 atoms, 90 k-points, spin-polarised): 80 s (bands at 22 k-points) and 3.5 min (bands at 176 k-points) on 16 vCPUs (Intel Xeon).", "PBEsol+U DFPT Γ-point phonons, permittivity and Born charges with their ground state (40 atoms, 90 k-points, further k-points of its own for the field's response, spin-polarised): 45 min on 16 vCPUs (Intel Xeon).", "Together these used 15 vCPU-hours."]}}